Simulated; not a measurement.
{"formula": "MnNiIr6", "space_group": "P4/mmm", "property": "electric field gradients and quadrupole couplings", "method": {"name": "r²SCAN", "program": "our DFT code", "known_error": "These runs use our DFT code's usual PAW data, as the ground state did."}, "notes": ["The gradients are for atoms at rest. Vzz is the tensor's principal value of largest size. A coupling is the size of eQVzz/h, for the isotope's tabulated quadrupole moment Q (Stone, IAEA, INDC(NDS)-0833, 2021). A site's number counts its element's sites in the structure's order.", "Spin–orbit coupling is left out, which can move the gradients at and beside Ir. In our tests it moved some heavy elements' by next to nothing, and Bi's in Bi₂Se₃ by over half.", "The gradients are those of the magnetic state, whose order, uneven filling of the orbitals or slight distortion can give a site a gradient or an asymmetry that the structure's symmetry forbids. Where it makes a site's atoms differ, the largest is given. An NQR line leaves out the hyperfine field of that order, which would split it.", "The remaining notes are on the crystal's structure and ground state.", "r²SCAN can give a metal moments that are too large, or that the real one lacks, and can choose the wrong order."], "caution": "Some of these results are doubtful; see the notes after them.", "values": {"sites": {"Mn": {"Vzz_1e21_V_per_m2": -0.1, "asymmetry": 0.0, "isotope": "55Mn", "quadrupole_coupling_size_MHz": 0.816, "highest_NQR_line_MHz": 0.245}, "Ni": {"Vzz_1e21_V_per_m2": 0.33, "asymmetry": 0.0, "isotope": "61Ni", "quadrupole_coupling_size_MHz": 1.28, "highest_NQR_line_MHz": 0.641}, "Ir1": {"Vzz_1e21_V_per_m2": -8.24, "asymmetry": 0.37, "Vzz_axis": "along c", "isotope": "191Ir", "quadrupole_coupling_size_MHz": 163, "highest_NQR_line_MHz": 83.1}, "Ir2": {"Vzz_1e21_V_per_m2": -8.02, "asymmetry": 0.17, "Vzz_axis": "at right angles to c", "isotope": "191Ir", "quadrupole_coupling_size_MHz": 158, "highest_NQR_line_MHz": 79.6}}}, "structure": {"cell": {"a": 5.38, "c": 3.788}, "sites": [["Mn", "1a", 0, 0, 0], ["Ni", "1c", 0.5, 0.5, 0], ["Ir", "2f", 0, 0.5, 0], ["Ir", "4k", 0.2521, 0.2521, 0.5]], "relaxed_in": "r²SCAN", "starting_structure": "a calculated one from the Alexandria database"}, "ground_state": {"method": "r²SCAN", "program": "our DFT code", "energy_above_hull_meV_per_atom": 62, "magnetic_order": "ferrimagnetic"}, "notes_on_the_results": {"notes": ["By Löwdin's projections in our DFT code, Ir1's d orbitals hold 7.92 electrons, and dxy + dx²−y² − (dxz + dyz)/2 − dz² is +0.08, with z along the axis of Vzz; Ir2's d orbitals hold 7.92 electrons, and dxy + dx²−y² − (dxz + dyz)/2 − dz² is +0.07, with z along the axis of Vzz. These counts move charge from anions to cations, so they compare only between sites with like neighbours, and to about 0.03 electron. A positive imbalance makes Vzz more positive, but uneven p orbitals, which aren't counted, often outweigh it.", "The gradient at Ir1 and Ir2 is less sure than the known error says.", "The gradient at Ni is less sure than the known error says. In our repeats of gradients over 0.3 × 10²¹ V/m² that passed our other checks, our DFT code's and VASP's sizes differed by over a quarter at 17 of 48 sites of Ni, against 4% of the sites of most other elements.", "At Mn and Ni, a coarser mesh of k-points may change the gradient by up to a quarter, or by 0.04 × 10²¹ V/m² where it is small."]}, "run_times": {"this_property": ["Our DFT code, r²SCAN single point with electric field gradients, 3 runs (8 atoms, 3,564 k-points, spin-polarised): 37 s to 2.1 min each on 16 vCPUs (Intel Xeon), summing to 3.6 min.", "Our DFT code, r²SCAN search for the lowest filling of the orbitals with electric field gradients (8 atoms, 3,564 k-points, spin-polarised): 2.7 min on 16 vCPUs (Intel Xeon).", "Our DFT code, r²SCAN single point with electric field gradients on a coarser k-mesh as a check, 3 runs (8 atoms, 1,764 k-points, spin-polarised): 92 s to 5.0 min each on 4 vCPUs (Intel Xeon), summing to 11 min.", "Our DFT code, r²SCAN search for the lowest filling of the orbitals with electric field gradients on a coarser k-mesh as a check (8 atoms, 1,764 k-points, spin-polarised): 2.3 min on 4 vCPUs (Intel Xeon).", "Our DFT code, r²SCAN single point (8 atoms, 784 k-points, spin-polarised): 2.1 min on 4 vCPUs (Intel Xeon).", "Together these used 2.7 vCPU-hours."]}}